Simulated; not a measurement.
{"formula": "Mg6AlBi", "space_group": "Amm2", "property": "Bader charges", "method": {"name": "r²SCAN, with Bader's analysis of the density", "program": "our DFT code", "known_error": "In our tests on over 100 crystals, our DFT code's and VASP's mean charges of an element differed by 0.01 e in the median, and by about 0.3 e at most, in perchlorates, where our DFT code's match a calculation with all the electrons."}, "notes": ["A Bader charge is not an oxidation state: in a salt it's usually smaller, and in an alloy it also counts how the atoms share the space.", "Our own script averages the atoms' charges, and gives any maximum of the density on a bond between two like atoms of a non-metal or metalloid to those atoms.", "Electrons between the atoms, as in an electride, count as an atom's unless the density has a maximum there.", "The values leave out spin–orbit coupling."], "caution": "Some of these results are doubtful; see the notes after them.", "structure": {"cell": {"a": 5.245, "b": 6.252, "c": 11.042}, "sites": [["Mg", "2a", 0, 0, 0], ["Mg", "2b", 0.5, 0, 0.1666], ["Mg", "4d", 0, 0.2457, 0.2477], ["Mg", "4e", 0.5, 0.2458, 0.4221], ["Al", "2a", 0, 0, 0.4826], ["Bi", "2b", 0.5, 0, 0.6724]], "relaxed_in": "r²SCAN", "starting_structure": "a calculated one from the Alexandria database"}, "values": {"mean_charges_e": {"Mg": null, "Al": -2.36, "Bi": -2.3}, "mean_basin_volumes_Å3": {"Mg": 11.3, "Al": 44.9, "Bi": 48.6}, "electrons_outside_the_atoms_per_formula_unit": null}, "ground_state": {"method": "r²SCAN", "program": "our DFT code", "energy_above_hull_meV_per_atom": 118, "magnetic_order": "none"}, "notes_on_the_results": {"notes": ["The density has maxima away from the nuclei, whose 1.99 electrons per formula unit belong to no atom.", "Some are so faint that a small change of the density could remove them. Mg has +1.11 e with them and about +0.95 without, so its charge is not settled.", "The basins leave out 11% of the cell, where the density is under 0.001 electrons per bohr³ or belongs to no atom."]}, "run_times": {"this_property": ["Our DFT code, r²SCAN single point with Bader charges (8 atoms, 504 k-points): 36 s on 4 vCPUs (Intel Xeon)."]}}